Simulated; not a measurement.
{"formula": "Sr5Ag3", "space_group": "I4/mcm", "property": "electric field gradients and quadrupole couplings", "method": {"name": "r²SCAN", "program": "dft", "known_error": "In our tests on 74 crystals, 83 quadrupole couplings of various elements lay typically 10% from the measured ones, and within 25% four times in five, though small ones can be far off."}, "notes": ["The gradients are for atoms at rest. Vzz is the tensor's principal value of largest size. A coupling is the size of eQVzz/h, for the isotope's tabulated quadrupole moment Q (Stone, IAEA, INDC(NDS)-0833, 2021). A site's number counts its element's sites in the structure's order."], "caution": "Some of these results are doubtful; see the notes after them.", "values": {"sites": {"Sr1": {"Vzz_1e21_V_per_m2": 2.9, "asymmetry": 0.0, "Vzz_axis": "along c", "isotope": "87Sr", "quadrupole_coupling_size_MHz": 21.4, "highest_NQR_line_MHz": 3.57}, "Sr2": {"Vzz_1e21_V_per_m2": 0.44, "asymmetry": 0.4, "Vzz_axis": "at 38° to its shortest bond (to Ag)", "isotope": "87Sr", "quadrupole_coupling_size_MHz": 3.21, "highest_NQR_line_MHz": 0.528}, "Ag1": {"Vzz_1e21_V_per_m2": -4.87, "asymmetry": 0.0}, "Ag2": {"Vzz_1e21_V_per_m2": -4.26, "asymmetry": 0.22}}}, "structure": {"cell": {"a": 8.423, "c": 16.18}, "sites": [["Sr", "4c", 0, 0, 0], ["Sr", "16l", 0.1712, 0.6712, 0.1435], ["Ag", "4a", 0, 0, 0.25], ["Ag", "8h", 0.3808, 0.8808, 0]], "relaxed_in": "r²SCAN", "starting_structure": "a guess, made by putting other elements into another crystal's structure, and relaxing or resizing it with learned potentials"}, "ground_state": {"method": "r²SCAN", "program": "dft", "energy_above_hull_meV_per_atom": 4, "magnetic_order": "none"}, "notes_on_the_results": {"notes": ["At Sr2, a coarser mesh of k-points changes the gradient by 6%.", "At Ag1 and Ag2, a coarser mesh of k-points may change the gradient by up to a quarter, or by 0.04 × 10²¹ V/m² where it is small."]}, "run_times": {"this_property": ["r²SCAN single point with electric field gradients (16 atoms, 392 k-points): 22 s on 16 vCPUs (AMD EPYC).", "r²SCAN single point with electric field gradients (16 atoms, 147 k-points): 36 s on 4 vCPUs (AMD EPYC).", "Together these used 8.3 vCPU-minutes."]}}